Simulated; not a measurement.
{"formula": "PbIr4S8", "space_group": "C2", "property": "orbital make-up of the electronic states", "method": {"name": "r²SCAN, with Löwdin's projections of the states", "program": "our DFT code", "known_error": "In our tests on 61 crystals, our DFT code and VASP agreed within 0.05 eV on a centre and 1 point on a share nine times in ten, but another choice of orbitals often changes a share by 10 to 60% of itself, and typically moves a centre by 0.1 eV, or by 0.3 for an early metal's d and 0.7 for a metal's p."}, "notes": ["Our DFT code projects the states on free atoms' orbitals, made orthogonal by Löwdin's method, and our own script averages over energy, so counts and shares are approximate.", "A shell's centre is the mean energy of the middle 80% of its filled states, over all its element's atoms, and its marks are the means around their 10% and 90% points. Its count includes its share of the bonds, so a formally empty shell has one too.", "Energies are from the valence-band top, and states are counted down to −12 eV, or −17 for Pb 6s, Pb 6p and S 3p. A shell may have gaps between its marks, so its centre is a mean and needn't be a level. Weight in a distant band can pull a mark far out, and the centre too.", "The shares of the highest filled and the lowest empty state are means over any states that are degenerate with them. Those within 0.3 eV can differ, since a flatter band nearby can outweigh that state.", "The rest of the states lies in shells that aren't named, such as most elements' outer s, or in no orbital, as between the atoms. Most metals' empty p shells aren't projected on, so their neighbours' counts and shares take in part of that weight.", "These states are calculated without spin–orbit coupling, which would split Ir 5d and Pb 6p, and could mix or swap the make-up of the band edges.", "The remaining notes are on the crystal's structure and ground state.", "The crystal's structure is within 0.1 Å of space group C2/m.", "Without spin–orbit coupling, the gap in r²SCAN of a compound of Pb, Bi or Po can be far wider than the real one, as it is in PbTe and Bi₂Te₃."], "structure": {"cell": {"a": 15.302, "b": 3.587, "c": 10.597, "beta": 125.75}, "sites": [["Pb", "2a", 0, 0, 0], ["Ir", "4c", 0.1318, 0.5135, 0.4603], ["Ir", "4c", 0.1554, 0.0137, 0.8226], ["S", "4c", 0.0394, 0.5136, 0.7753], ["S", "4c", 0.0961, 0.0135, 0.5658], ["S", "4c", 0.1747, 0.0135, 0.3543], ["S", "4c", 0.2193, 0.0137, 0.0884]], "relaxed_in": "r²SCAN", "starting_structure": "a guess, made by putting other elements into another crystal's structure, and relaxing or resizing it with learned potentials"}, "values": {"filled_shells": {"Pb 6s": {"electrons_per_atom": 1.9, "centre_eV": -8.03, "lower_mark_eV": -9.8, "upper_mark_eV": -3.3}, "Pb 6p": {"electrons_per_atom": 1.6, "centre_eV": null, "lower_mark_eV": null, "upper_mark_eV": -1.0}, "Ir 5d": {"electrons_per_atom": 7.5, "centre_eV": -3.17, "lower_mark_eV": -6.3, "upper_mark_eV": -1.0}, "S 3p": {"electrons_per_atom": 4.4, "centre_eV": -4.3, "lower_mark_eV": -7.1, "upper_mark_eV": -1.1}}, "shares_within_0.3_eV_of_the_valence_band_top_percent": {"S 3p": 50, "Ir 5d": 42, "Pb 6s": 3, "Pb 6p": 2, "the rest": 4}, "shares_within_0.3_eV_of_the_conduction_band_bottom_percent": {"Pb 6p": 44, "S 3p": 26, "Ir 5d": 21, "Pb 6s": 1, "the rest": 9}, "shares_of_the_highest_filled_state_percent": {"Ir 5d": 48, "S 3p": 43, "Pb 6s": 4, "Pb 6p": 2, "the rest": 4}, "shares_of_the_lowest_empty_state_percent": {"Pb 6p": 43, "S 3p": 26, "Ir 5d": 21, "the rest": 9}}, "ground_state": {"method": "r²SCAN", "program": "our DFT code", "energy_above_hull_meV_per_atom": 0, "magnetic_order": "none"}, "notes_on_the_results": {"notes": ["Part of Pb 6p lies far down, among the s bands, which pull its lower mark down to −13.0 eV, and can pull its centre too, which comes out at −4.39 eV, so neither is given as a value.", "The remaining notes are on the crystal's structure and ground state.", "Spin–orbit coupling takes the ground state's density of states at the Fermi level from 0.00 to 0.11 per eV per atom."]}, "run_times": {"this_property": ["Our DFT code, r²SCAN single point with density of states (13 atoms, 9×9×9 k-mesh, 16×16×16 k-mesh for the density of states): 5.4 min on 16 vCPUs (Intel Xeon)."]}}